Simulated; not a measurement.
{"material": "amorphous Si₇₀P₃₀ oxide", "family": "silicate glasses and oxynitrides", "design": {"base": "Si", "second": "P", "second_percent": 30, "third": null, "third_percent": 0, "fourth": null, "fourth_percent": 0, "nitrogen": 0}, "nominal_atomic_percent": {"O": 68.25, "P": 9.52, "Si": 22.22}, "method": "The learned potential PET-MAD-S 1.6 cooled 6 melts of about 104 atoms (starting temperature 3900 to 4500 K) at 85 to 99 K/ps, with its pressure corrected to DFT's, to 45% of their starting temperature, and then to 300 K in a few ps. r²SCAN+rVV10 then relaxed each glass's atoms and volume at 0 K. Springs kept the hot anions from pairing. So fast a quench leaves more disorder than a real glass has, and the composition may really crystallise or unmix. VASP then calculated the cells in r²SCAN+rVV10 at one k-point, without spin. A cell counts as relaxed if no force is over 0.15 eV/Å. A learned potential proposes how the ions follow a strain or a field, and directions in which it slides are pinned. That can leave one cell's modulus a fifth too high. The moduli are Voigt's averages, an upper bound. Neighbours are counted within 1.32 times the cation's usual distance to its three nearest anions, and their means are over the cations. The mean bond length averages each kind of bond's median. The formation energy is from the elements' crystals and molecules, whose runs had their own cutoff and k-meshes, with no correction. The electrons' responses are plain r²SCAN's. The spectrum is of independent electrons on a finer mesh, with the empty bands raised by HSE06's shift. Tauc's line is fitted where α is 30,000 to 200,000 per cm, and no gap is given where it ends well below the cells' lowest transitions. The index is at 633 nm, from ε∞ in a finite field, with that spectrum's dispersion.", "check_against_measurements": {"summary": "Against measurements on dense films and bulk glasses of oxides and oxynitrides, this method's mean error, and its root-mean-square error in a change, were: density 1% low and 5% (45 cases); Young's modulus 18% low and 21% (29 cases); index 1% high and 3% (34 cases); dielectric constant κ 3% low and 37% (76 cases); Tauc gap 13% low and 23% (31 cases, and 1 with no value). Over amorphous materials of all sorts, they were 1% high and 2% for 50 bond lengths, and 1% high and 13% for 53 coordination numbers. No formation energy or thermal conductivity was compared.", "properties": {"density": {"bar": "met", "least_change_taken_as_resolved": "12%"}, "Young's modulus": {"bar": "missed, with an error in a change of 21% (23% among films), against a bar of 11% and 64% for predicting no change", "least_change_taken_as_resolved": "26%"}, "refractive index": {"bar": "missed, with an error in a change of 4.1% among films, against a bar of 3.5% and 19% for predicting no change", "least_change_taken_as_resolved": "7%"}, "dielectric constant κ": {"bar": "missed, with an error in a change of 37% (45% among films), against a bar of 15% and 90% for predicting no change", "least_change_taken_as_resolved": "45%"}, "Tauc gap": {"bar": "missed, with an error in a change of 23%, against a bar of 9% and 39% for predicting no change", "least_change_taken_as_resolved": "26%"}, "mean bond length": {"bar": "missed, with an error in a change of 2.7% among films, against a bar of 2% and 22% for predicting no change", "least_change_taken_as_resolved": "4%"}, "mean coordination number": {"bar": "missed, with an error in a change of 13% (15% among films), against a bar of 10% and 69% for predicting no change", "least_change_taken_as_resolved": "17%"}}}, "density_g_per_cm3": {"mean": 2.387, "standard_error": 0.035, "cells": 6}, "youngs_modulus_gpa": {"mean": 65.573, "standard_error": 4.374, "cells": 5}, "refractive_index": {"mean": 1.502, "standard_error": 0.007, "cells": 4}, "static_dielectric_constant": {"mean": 4.365, "standard_error": 0.073, "cells": 4}, "tauc_gap_ev": {"mean": 7.806, "standard_error": 0.115, "cells": 4}, "mean_coordination": {"mean": 4.051, "standard_error": 0.013, "cells": 6}, "mean_bond_length_angstrom": {"mean": 1.601, "standard_error": 0.002, "cells": 6}, "formation_energy_ev_per_atom": {"mean": -2.72, "standard_error": 0.008, "cells": 6}, "reuss_lower_bound_on_youngs_modulus_gpa": 56.767, "neighbours": {"O": {"P": {"number": 0.568, "median_distance_angstrom": 1.558}, "Si": {"number": 1.314, "median_distance_angstrom": 1.619}}, "P": {"O": {"number": 4.017, "median_distance_angstrom": 1.558}}, "Si": {"O": {"number": 4.066, "median_distance_angstrom": 1.619}}}, "spectrum": {"note": "Near and below the gap it includes the defect states that so fast a quench leaves.", "photon_energy_ev": [6.8, 7.3, 7.8, 8.3, 8.8, 9.3, 9.8, 10.3, 10.8], "epsilon_2": [0.009, 0.023, 0.052, 0.1, 0.182, 0.368, 0.702, 1.158, 1.628]}, "notes_on_the_results": {"remarks": ["Cell 6 gave no elastic constants. They came out unstable, which this method's noise can cause.", "HSE06's highest filled and lowest empty levels at Γ, which may be a defect's, lie 6.31, 6.36, 6.27, 5.18 eV apart in the cells. It puts the six levels on each side of the gap 1.15 eV further apart, on average, than r²SCAN does.", "Tauc's line is fitted to the cells' mean r²SCAN spectrum of independent electrons, raised by that much, where α is 30,000 to 200,000 cm⁻¹. α first reaches 10,000 cm⁻¹ at 7.60 eV and 100,000 cm⁻¹ at 9.35 eV.", "The cells' own indices are 1.497, 1.506, 1.517, 1.487, and those cells' mean density is 2.412 g/cm³."]}, "run_times": ["melt and quench on the learned potential PET-MAD-S 1.6 (with VASP's single points, to correct its pressure), 6 runs (101 to 104 atoms): 3,618 to 8,738 s each on 4 vCPUs (AMD EPYC, Intel Xeon).", "r²SCAN+rVV10 relaxation in VASP, 6 runs (101 to 104 atoms): 290 to 965 s each on 16 vCPUs (AMD EPYC, Intel Xeon).", "r²SCAN response to a field in VASP, 4 runs (101 to 104 atoms): 1,064 to 1,726 s each on 16 vCPUs (AMD EPYC, Intel Xeon).", "r²SCAN response to a field in VASP (again, by damped steps, as the Born charges had missed their sum rule), 2 runs (101 to 104 atoms): 2,290 to 2,429 s each on 16 vCPUs (AMD EPYC).", "r²SCAN+rVV10 force constants in VASP, 4 runs (101 to 104 atoms): 451 to 688 s each on 16 vCPUs (AMD EPYC).", "r²SCAN+rVV10 elastic constants in VASP, 5 runs (101 to 104 atoms): 725 to 1,408 s each on 16 vCPUs (AMD EPYC, Intel Xeon).", "HSE06 levels in VASP, 4 runs (101 to 104 atoms): 146 to 244 s each on 16 vCPUs (AMD EPYC, Intel Xeon).", "r²SCAN optical spectrum in VASP, 4 runs (101 to 104 atoms): 413 to 1,390 s each on 16 vCPUs (AMD EPYC).", "r²SCAN+rVV10 elastic constants in VASP, with no result: 1,233 s on 16 vCPUs (AMD EPYC)."]}